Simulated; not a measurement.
{"formula": "Ag8SnSe6", "space_group": "Pmn2_1", "property": "an insulator's quasiparticle gap, as photoemission measures it", "method": {"name": "G₀W₀, starting from the crystal as relaxed in r²SCAN", "program": "dft", "settings": {"start": "HSE06"}, "as_run": ["G₀W₀ from HSE06, by the DFT code, on the structure that r²SCAN relaxed in the DFT code, with the screening's full dependence on frequency and without spin–orbit coupling or phonons."], "by_quantity": ["band gap, least direct gap: G₀W₀ from HSE06"], "in_general": "One step of many-body perturbation theory corrects a starting functional's band edges for screened exchange and correlation. Excitons, phonons and spin–orbit coupling, which usually lower absorption edges, are left out. Started from r²SCAN it averaged 0.1 eV above 24 simple solids' measured gaps, and started from HSE06 0.3, scattering by 0.2. Those tests extrapolated the basis, where this calculation takes the DFT code's correction for it, and their errors needn't hold where compact d or f levels form a band edge. The DFT code calculates the quasiparticle levels. Our own scripts extrapolate them in k-points, apply the DFT code's correction for the incomplete basis, interpolate the corrections onto the crystal's denser bands, and for heavy atoms may estimate spin–orbit coupling from its effect in r²SCAN."}, "notes": ["G₀W₀ from HSE06, by the DFT code, on the structure that r²SCAN relaxed in the DFT code, with the screening's full dependence on frequency and without spin–orbit coupling or phonons."], "caution": "Some of these results are doubtful; see the notes after them.", "structure": {"cell": {"a": 8.057, "b": 7.843, "c": 11.028}, "sites": [["Ag", "2a", 0, 0.1224, 0], ["Ag", "2a", 0, 0.2096, 0.4288], ["Ag", "4b", 0.2181, 0.6663, 0.0978], ["Ag", "4b", 0.212, 0.612, 0.8244], ["Ag", "4b", 0.1921, 0.0338, 0.2226], ["Sn", "2a", 0, 0.7486, 0.475], ["Se", "2a", 0, 0.3128, 0.2031], ["Se", "2a", 0, 0.5007, 0.6225], ["Se", "2a", 0, 0.7915, 0.9561], ["Se", "2a", 0, 1.0051, 0.613], ["Se", "4b", 0.2405, 0.2538, 0.8479]], "relaxed_in": "r²SCAN", "starting_structure": "a measured one from the Crystallography Open Database"}, "values": {"band_gap_by_G₀W₀_from_HSE06_in_eV": 1.14, "least_direct_gap_by_G₀W₀_from_HSE06_in_eV": 1.14, "excess_of_the_least_direct_gap_over_the_band_gap_by_G₀W₀_from_HSE06_in_eV": 0}, "notes_on_the_results": {"notes": ["Band gap by G₀W₀: 1.14 eV, direct, at Γ.", "In HSE06, G₀W₀'s two edge states lie 0.84 eV apart. With bare exact exchange in place of HSE06's exchange and correlation they would lie 6.1 eV apart, so screening takes back 4.9 eV. The quasiparticles' weights Z are 0.77 at the top and 0.79 at the bottom.", "Convergence: 16 k-points, with the screening and the empty bands cut off at 100 eV, give an unconverged 0.89 eV between the final edge states. Extrapolating the mesh, from 8 and 16 points, changes that by +0.04 eV. The DFT code's own correction for the incomplete basis, taken from two further runs on that finer mesh, one without it and one with it and with the program's own choice of bands and screening cutoff, changes those states' separation by +0.21 eV. The numerical error is about ±0.25 eV, mostly from the basis. That error's share from the basis isn't measured for this crystal, but is taken as 40% of the correction, and at least 0.25 eV.", "The compact d levels of Ag converge very slowly with the basis in GW, so where they form a band edge, the gap rests on the DFT code's correction for that basis, and may be off by a few tenths of an eV. Spin–orbit coupling narrows r²SCAN's gap by 0.03 eV."], "on_the_method": {"caveats": ["The compact d levels of Ag converge very slowly with the basis in GW, so where they form a band edge, the gap rests on the DFT code's correction for that basis, and may be off by a few tenths of an eV.", "The numerical error is about ±0.25 eV, mostly from the basis. That error's share from the basis isn't measured for this crystal, but is taken as 40% of the correction, and at least 0.25 eV."], "uncertainty_of_the_calculation": {"band gap": "0.25 eV"}}}, "run_times": {"this_calculation": ["G₀W₀@HSE06 quasiparticle energies with their ground state (30 atoms, 4 k-points, 1,844 bands, 100 eV screening cutoff): 2.6 min on 16 vCPUs (Intel Xeon).", "G₀W₀@HSE06 quasiparticle energies with their ground state, 2 runs (30 atoms, 1,844 bands, 100 eV screening cutoff): 2.8 min (8 k-points) and 5.2 min (16 k-points) on 60 vCPUs (AMD EPYC).", "r²SCAN single point with band energies, 3 runs (30 atoms, 36 k-points, bands at 1 k-point): 22 to 30 s each on 16 vCPUs, summing to 75 s.", "G₀W₀@HSE06 quasiparticle energies without the basis correction, with their ground state (30 atoms, 16 k-points, 1,844 bands, 100 eV screening cutoff): 2.7 min on 60 vCPUs (Intel Xeon).", "G₀W₀@HSE06 quasiparticle energies with the basis correction, with their ground state (30 atoms, 16 k-points, 1,182 bands, 100 eV screening cutoff): 2.3 min on 60 vCPUs (Intel Xeon).", "r²SCAN+SOC single point with band energies (30 atoms, 24 k-points, with a search for the band edges over many further k-points): 2.5 min on 16 vCPUs (AMD EPYC).", "Together these used 15 vCPU-hours."]}}